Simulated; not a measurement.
{"formula": "Li2BeF4", "space_group": "R-3", "property": "relaxed structure and ground state", "method": {"name": "vdW-DF3-opt2", "program": "VASP 6.6.1", "in_general": "The crystal is relaxed with density functional theory in VASP, a plane-wave PAW code, using vdW-DF3-opt2, a nonlocal van der Waals functional, with spin. DFT starts from a learned potential's guess (PET-MAD or PET-OMat) where that lies near the starting structure, and from the starting structure too where the guess goes far. A few collinear magnetic orders are tried wherever a moment survives, and the relaxation keeps the starting symmetry unless such an order lowers it. All this is at 0 K, for perfectly ordered crystals, without zero-point energy, spin–orbit coupling or a Hubbard U. VASP gives the energies, forces and stresses, and our own optimiser moves the atoms and the cell, with the stress corrected for the finite cutoff."}, "structure": {"cell": {"a": 13.335, "c": 8.927}, "sites": [["Li", "18f", 0.0165, 0.2074, 0.085], ["Li", "18f", 0.0207, 0.2145, 0.4184], ["Be", "18f", 0.0153, 0.2117, 0.7503], ["F", "18f", 0.0056, 0.3238, 0.7511], ["F", "18f", 0.0756, 0.204, 0.8964], ["F", "18f", 0.0821, 0.2094, 0.6065], ["F", "18f", 0.105, 0.2161, 0.2519]], "relaxed_in": "vdW-DF3-opt2", "starting_structure": "a measured one from the Crystallography Open Database", "before_relaxation": {"space_group": "R-3", "cell": {"a": 13.29, "c": 8.91}, "sites": [["Li", "18f", 0.0163, 0.2073, 0.0849], ["Li", "18f", 0.0215, 0.2154, 0.4184], ["Be", "18f", 0.0155, 0.2117, 0.7507], ["F", "18f", 0.0059, 0.3232, 0.7514], ["F", "18f", 0.075, 0.2035, 0.8959], ["F", "18f", 0.0818, 0.2092, 0.6077], ["F", "18f", 0.1058, 0.2163, 0.2519]]}}, "values": {"volume_Å3_per_atom": 10.91, "density_g_per_cm3": 2.15, "formation_energy_eV_per_atom": -3.25, "band_gap_eV": 7.52, "least_direct_gap_eV": 7.52, "magnetic_order": "none"}, "measured": ["Measured at an unlisted temperature: a = 13.290 Å and c = 8.910 Å (Burns and Gordon, Acta Crystallographica 20, 135, 1966; COD 2310361). The relaxed volume is 0.9% larger. In the measured cell, the relaxed fractional coordinates put every atom within 0.02 Å of its measured place."], "notes_on_the_results": {"notes": ["Relaxed Li₂BeF₄: space group R-3, 42 atoms in the primitive cell, 10.91 Å³ per atom, 2.15 g/cm³", "Neighbours: Li1 and Li2 have 4 F at 1.85 to 1.89 Å [LiF₄ tetrahedron, angles 104 to 117°]. Be has 4 F (2 at 1.56 and 2 at 1.57 Å) [BeF₄ tetrahedron]. F1, F2, F3 and F4 have 1 Be at 1.56 to 1.57 Å and 2 Li at 1.85 to 1.89 Å. The shortest Li–Be distance is 2.96 Å, Li–Li 2.98 Å and Be–Be 3.99 Å.", "Formation energy: −3.250 eV per atom, from bcc Li (space group Im-3m), hcp Be (space group P6_3/mmc) and F₂ molecules.", "Magnetism: no moments survive from a start with parallel spins.", "Band gap (vdW-DF3-opt2): 7.52 eV, direct, at Γ. The valence bands are as high at a point near k = (0.07, 0, 0.27), to within 0.01 eV. Here k is in the reciprocal axes of the conventional cell."]}, "run_times": {"this_calculation": ["The learned potential PET-MAD, first guess at the structure, which DFT may not use (42 atoms): 11 s on 4 vCPUs (AMD EPYC).", "VASP, vdW-DF3-opt2 single point, 2 runs (42 atoms): 1.8 min (54 k-points) and 2.3 min (3×3×3 k-mesh, spin-polarised, light settings) on 32 vCPUs (AMD EPYC).", "The learned potential PET-OMat, finite-difference Hessian to precondition DFT's relaxation (42 atoms): 13 s on 4 vCPUs (AMD EPYC).", "VASP, vdW-DF3-opt2 relaxation (42 atoms, 3×3×3 k-mesh, 3 steps): 3.5 min on 32 vCPUs (AMD EPYC).", "VASP, vdW-DF3-opt2 single point with band energies (42 atoms, 3×3×3 k-mesh, bands at 69 k-points): 5.7 min on 32 vCPUs (AMD EPYC).", "Together these used 7.1 vCPU-hours."]}}